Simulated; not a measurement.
{"formula": "K2Na2HgSb2", "space_group": "R-3m", "property": "band gap", "method": {"name": "HSE06, without phonons or spin–orbit coupling, but for the values that name the coupling", "program": "dft", "known_error": "In our tests on 150 semiconductors to which it gave 1 to 4 eV, HSE06 missed the measured gap by 0.3 eV on average, and was up to about 1 eV too narrow in ionic ones."}, "notes": ["The change that spin–orbit coupling makes to the gap is from HSE06 made self-consistent with it.", "In our tests on 16 gaps under 4 eV, HSE06 with the coupling was 0.2 eV narrower than measured on average, and it can be 1 eV narrower in an ionic crystal."], "structure": {"cell": {"a": 5.597, "c": 30.179}, "sites": [["K", "6c", 0, 0, 0.2054], ["Na", "6c", 0, 0, 0.3936], ["Hg", "3a", 0, 0, 0], ["Sb", "6c", 0, 0, 0.0876]], "relaxed_in": "r²SCAN+rVV10", "starting_structure": "a calculated one from the Open Quantum Materials Database"}, "values": {"band_gap_eV": 1.4, "gap_type": "direct", "valence_top_at": "Γ", "conduction_bottom_at": "Γ", "least_direct_gap_eV": 1.4, "band_gap_with_spin_orbit_eV": 1.22, "least_direct_gap_with_spin_orbit_eV": 1.22}, "ground_state": {"method": "r²SCAN+rVV10", "program": "dft", "energy_above_hull_meV_per_atom": 66, "band_gap_eV": 1.12, "band_gap_with_spin_orbit_eV": 0.95, "magnetic_order": "none"}, "run_times": {"this_property": ["HSE06 single point with band energies (7 atoms, 64 k-points, bands at 3 k-points): 31 s on 16 vCPUs (Intel Xeon).", "HSE06 single point (7 atoms, 16 k-points): 10 s on 16 vCPUs (Intel Xeon).", "HSE06+SOC single point (7 atoms, 16 k-points): 50 s on 16 vCPUs (Intel Xeon).", "Together these used 24 vCPU-minutes."]}}